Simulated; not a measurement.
{"step": "AlH2Br* → AlH2* + Br*", "face": "Al₃Ti(110)", "about": "Part of a network of reactions for the thermal atomic layer deposition of Al3Ti on itself. The slab was cut from the crystal at rev-vdW-DF2's lattice (a = 3.833, c = 8.610 Å), and is 8.1 Å thick, with its lowest 57% of atoms held and Al outermost. In rev-vdW-DF2 it had the lowest surface energy of 23 endings of 9 low-index faces that aren't polar, each in its smallest cell, at chemical potentials midway between those of the film's equilibria with its two neighbouring solids. In rev-vdW-DF2's tests of this slab with Cl, CO and an adatom, a finer k-mesh than the energies' moved an energy of adsorption by up to 0.03 eV (1.9%), a wider cell (where the site was the same) by 0.007 eV (0.5%), and more held layers by 0.07 eV (4.5%), where the percentages are of those energies' mean size.", "method": "Plane-wave PAW DFT in our DFT code. rev-vdW-DF2 made the structures and vibrations, from starts that learned potentials proposed, and r²SCAN+rVV10, optB88-vdW and RPBE are single points on those structures. optB88-vdW is close kin to rev-vdW-DF2, so their agreement shows little, and RPBE has no dispersion, so it binds large fragments too weakly. A star marks what is adsorbed. Each fragment is alone in its cell on a clean face, where a film that grows is crowded and rough. Energies are electronic, with no zero-point energy unless they say so. The slab is Al66Ti18, with its lowest 48 atoms held, in a cell of 1.40 nm² by 25 Å, with a dipole correction. Its k-mesh is 2×2 shifted for structures and 3×3 shifted for energies, which are extrapolated from a Gaussian smearing of 0.2 eV. Each energy had a search for lower electronic states. rev-vdW-DF2's also tested for a magnet, and the other methods have spin only where it found one. Wavenumbers are with the slab held still, so by the reduced mass the stretch of a bond to one of its atoms is too low, by up to about half where that atom is much the lighter. Reactants and products are each at their lowest found, and apart, from runs that aren't among those timed here. Free molecules and solids were relaxed in rev-vdW-DF2 too, in cells and meshes of their own, and each method has one cutoff for them and the slab. Atoms count as bonded within 1.22 times the sum of their covalent radii plus 0.1 Å, and hollows of different stacking aren't told apart.", "search": "The learned potential PET-MAD began 18 scans and 40 guesses with the bonds half made, and refined the lowest, which it also tried at 24 other places. Another learned potential climbed from 32 copies of the lowest tops. DFT tried 4 of the lowest paths, and a lower one may exist. Moves between sites and conformers are taken to be faster than the step. One calculator jumped between all these structures, which is the likely cause of any warning on its trajectory's energy.", "known_errors": ["Against 15 barriers of small molecules on Ru, Rh, Ir and NiAl, derived from measurements (three are those of functionals that match molecular beams, one of them RPBE), the mean absolute error was 0.41 eV (46% of the mean size) in rev-vdW-DF2, 0.50 (55%) in r²SCAN+rVV10, 0.35 (39%) in optB88-vdW and 0.16 (18%) in RPBE. On average rev-vdW-DF2 put the 7 from the gas 0.56 eV (77%) too low, the 5 splittings on the surface 0.29 eV (31%) too low and the 3 recombinations 0.28 eV (22%) too high. In rev-vdW-DF2, 29 differences between them of over 0.2 eV (0.87 on average) were 58% off, and 86% had the right sign. So rev-vdW-DF2 missed our pass mark (0.2 eV and 25%, with differences under 50% off and 85% right in sign). RPBE met it. Trends between faces are barely tested. No measured case had a halogen, a precursor or a large ligand, or was on Mo or a silicide.", "In all 26 whole reactions that were checked against tabulated enthalpies (of metal halides, carbonyls and RuO₄), all four methods put the way from the gaseous precursor to the film too far uphill, by a mean 1.6 to 1.9 eV a molecule (47% to 57% of the mean size). Their spread doesn't show this error, and how it's shared among the steps is unknown.", "A random 162 steps were searched again on PET-MAD alone, about three times as hard and from another seed. In rev-vdW-DF2 its top was over 0.1 eV lower (about 14% of a typical barrier) in 24, and that much higher in 11. Only 10 of the lower ones were converged saddles that lead to the products, and those were at most 0.5 eV lower.", "As a test of the program alone, VASP made r²SCAN+rVV10 single points on the same structures for 1099 steps of smaller fragments without spin. Its barriers differed from our DFT code's by a mean 0.004 eV (0.6% of their mean size), and by at most 0.03."], "outcome": "The top is a saddle that was converged on DFT's forces, with a negative curvature along its mode. DFT relaxations from its two sides gave the structures before and after it. Those could stop at 0.05 eV/Å, so either may be a shelf and no true minimum.", "top_above_the_reactants_eV": {"rev-vdW-DF2": 0.21, "r²SCAN+rVV10": 0.28, "optB88-vdW": 0.21, "RPBE": 0.27, "range": "0.07 eV, 29% of their mean size (0.07 eV without RPBE)"}, "top_above_the_free_molecule_eV": {"rev-vdW-DF2": -1.75, "r²SCAN+rVV10": -1.92, "optB88-vdW": -1.69, "RPBE": -1.18, "range": "0.74 eV, 45% of their mean size (0.23 eV without RPBE)", "signs": "agree"}, "reaction_energy_eV": {"rev-vdW-DF2": 0.24, "r²SCAN+rVV10": 0.3, "optB88-vdW": 0.25, "RPBE": 0.27, "range": "0.06 eV, 23% of their mean size (0.06 eV without RPBE)", "signs": "agree"}, "rates": {"about": "By transition-state theory, at kT/h over the highest in free energy of the top and the two sides, with no tunnelling, diffusion or count of equivalent paths. Where two fragments meet, a constant is per site, and is to be multiplied by both coverages. The adsorbate's atoms vibrate harmonically on a rigid slab, with imaginary modes and those under 50 cm⁻¹ raised to that, which understates the entropy of what is loosely bound.", "°C": [200, 300, 400], "forward": {"rev-vdW-DF2_zero_point_change_to_the_top_eV": -0.03, "rev-vdW-DF2_prefactor_over_the_top_at_300_°C_per_s": "4.3e+12", "log10_rate_constant_per_s": {"rev-vdW-DF2": [10.7, 11.1, 11.4], "r²SCAN+rVV10": [10.0, 10.5, 10.9], "optB88-vdW": [10.7, 11.1, 11.3], "RPBE": [10.0, 10.5, 10.9], "range": [0.7, 0.6, 0.5], "range_without_RPBE": [0.7, 0.6, 0.5]}}, "backward": {"rev-vdW-DF2_zero_point_change_to_the_top_eV": 0.0, "rev-vdW-DF2_prefactor_over_the_top_at_300_°C_per_s": "1.6e+12", "log10_rate_constant_per_s": {"rev-vdW-DF2": [12.5, 12.5, 12.4], "r²SCAN+rVV10": [12.4, 12.4, 12.3], "optB88-vdW": [12.5, 12.4, 12.4], "RPBE": [12.1, 12.1, 12.1], "range": [0.4, 0.4, 0.3], "range_without_RPBE": [0.1, 0.1, 0.1]}}, "from_the_gas": {"about": "Of an ideal gas that is trapped at every collision, and then either leaves or takes this step, on 15 sites a nm².", "collisions_per_site_and_s_at_10_Pa": [7700.0, 7000.0, 6500.0], "log10_chance_per_collision": {"rev-vdW-DF2": [0.0, 0.0, 0.0], "r²SCAN+rVV10": [0.0, 0.0, 0.0], "optB88-vdW": [0.0, 0.0, 0.0], "RPBE": [0.0, 0.0, 0.0], "range": [0.0, 0.0, 0.0], "range_without_RPBE": [0.0, 0.0, 0.0]}}}, "in_rev-vdW-DF2": {"apart": {"AlH2Br*": "Al to 4 Al and 1 Ti; H to 1 Al (×2)", "AlH2*": "Al to 3 Al and 1 Ti; H to 1 Al", "Br*": "Br to 2 Al"}, "along_the_path": {"before": {"eV_against_the_top_on_the_structures_mesh": -0.14, "parting_Al1–Br2_Å": 2.54, "bonded": "Al to 4 Al and 1 Ti; Br to 1 Al; H to 1 Al"}, "top": {"eV_against_the_top_on_the_structures_mesh": 0.0, "parting_Al1–Br2_Å": 3.07, "bonded": "Al to 4 Al and 1 Ti; Br to 2 Al; H to 1 Al"}, "after": {"eV_against_the_top_on_the_structures_mesh": -0.01, "parting_Al1–Br2_Å": 3.44, "bonded": "Al to 3 Al and 1 Ti; Br to 2 Al; H to 1 Al"}}, "at_the_top": {"bonds_to_the_slab_Å": {"Al1–Al(s)": [2.65, 2.91, 2.92, 3.17], "Al1–Ti(s)": [2.69], "Br2–Al(s)": [2.54, 2.84], "H4–Al(s)": [1.74]}, "own_bonds_Å": {"Al1–H3": 1.59, "Al1–H4": 1.81}, "bader_charge_e": -1.23, "bader_charges_e": {"Al1": 1.08, "Br2": -0.77, "H3": -0.69, "H4": -0.86}, "work_function_eV": {"clean": 4.3, "with_it": 4.63}, "d_band_centre_of_the_bonded_atoms_when_clean_eV": 1.23, "largest_move_of_a_slab_atom_Å": 0.14, "wavenumbers_cm-1": "40i 41 110 141 199 245 416 449 514 1069 1315 1836", "structure_Å": "Al1 0.00 0.00 1.37; Br2 2.19 1.95 2.29; H3 -0.69 0.19 2.79; H4 1.15 -1.35 1.73; Ti(s) -0.25 0.19 -1.30; Al(s) 1.11 2.34 0.03; Al(s) -1.61 -1.97 -0.05; Al(s) -1.62 2.34 -0.04; Al(s) 1.19 -2.01 0.12; Al(s) 3.85 2.31 0.02"}}, "notes": ["No barrier was sought between the gas and its adsorbed state.", "In rev-vdW-DF2, optB88-vdW the top lies below the reactants or the products, so the barrier is only the rise to the higher of those."], "run_times": ["a search for a fragment's poses with the learned potential PET-MAD (88 atoms): 178 s on 16 vCPUs (AMD EPYC).", "a search for a step's saddles with the learned potential PET-MAD (88 atoms): 517 s on 16 vCPUs (AMD EPYC).", "rev-vdW-DF2 search for a saddle and its ends in our DFT code, with the learned potential PET-MAD choosing the steps, 2 runs (88 atoms): 157 to 502 s each on 16 vCPUs (AMD EPYC).", "rev-vdW-DF2 relaxation of a slab in our DFT code (84 atoms): 22 s on 16 vCPUs (AMD EPYC).", "rev-vdW-DF2 single point on a slab in our DFT code, with a search for lower electronic states, 3 runs (84 to 88 atoms): 16 to 252 s each on 16 vCPUs (AMD EPYC, Intel Xeon).", "r²SCAN+rVV10 single point on a slab in our DFT code, with a search for lower electronic states, 2 runs (84 to 88 atoms): 87 to 98 s each on 16 vCPUs (AMD EPYC).", "optB88-vdW single point on a slab in our DFT code, with a search for lower electronic states, 2 runs (84 to 88 atoms): 23 to 52 s each on 16 vCPUs (AMD EPYC, Intel Xeon).", "RPBE single point on a slab in our DFT code, with a search for lower electronic states, 2 runs (84 to 88 atoms): 21 to 29 s each on 16 vCPUs (AMD EPYC).", "searches for saddles and their ends with a learned potential, and not DFT (88 atoms): 25 s on one shared H100.", "rev-vdW-DF2 force constants of an adsorbate by finite differences in our DFT code (88 atoms): 213 s on 16 vCPUs (AMD EPYC)."]}